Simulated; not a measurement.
{"formula": "MgZn2MnO4", "space_group": "I-42m", "property": "relaxed structure and formation energy", "method": {"name": "r²SCAN+U (U = 1.7 eV on Mn)", "program": "dft", "known_error": "On oxides and halides with a U in our tests, it missed measured formation enthalpies by 0.03 eV per atom and volumes by 1% on average. Its competing phases and elements may have used any of our builds. Put on one zero, their energies agreed within 0.13 meV per atom in nine of ten, but about one magnetic run in fifty ended in another state."}, "notes": ["A learned potential took the relaxation's first steps, and DFT finished it. No distortion of lower symmetry was looked for, except any that an order of spins or orbitals brings, so the crystal may be unstable against one.", "The hull is built from a list of measured and predicted phases of these elements, in the same method. Most of those were relaxed by a learned potential and then loosely by DFT, which in a few left the potential's cell as it was.", "The energies of the metals with a U, and of O₂, F₂ and Cl₂, each have a shift that is fitted to measured formation enthalpies.", "The formation energy is relative to hcp Mg, hcp Zn, Mn's fitted energy and O₂'s fitted energy.", "Our list of phases has no other structure of this formula, so none was compared.", "Its gap is called direct or indirect in the zone of the magnetic cell, which is twice as large as the crystal's primitive cell and folds its bands.", "In our tests on oxides of divalent Mn or Ni, the gap in r²SCAN with a U was mostly too narrow, by up to 1.8 eV.", "r²SCAN+U can choose the wrong magnetic order, or give one to a crystal that really has none."], "structure": {"cell": {"a": 4.625, "c": 9.12}, "sites": [["Mg", "2a", 0, 0, 0], ["Zn", "4d", 0, 0.5, 0.25], ["Mn", "2b", 0, 0, 0.5], ["O", "8i", 0.2415, 0.2415, 0.1275]], "relaxed_in": "r²SCAN+U (U = 1.7 eV on Mn)", "before_relaxation": {"source": "a calculated one from the Alexandria database", "space_group": "I-42m", "cell": {"a": 4.706, "c": 9.213}, "sites": [["Mg", "2a", 0, 0, 0], ["Zn", "4d", 0, 0.5, 0.25], ["Mn", "2b", 0, 0, 0.5], ["O", "8i", 0.2411, 0.2411, 0.127]]}}, "values": {"formation_energy_eV_per_atom": -2.059, "energy_above_hull_meV_per_atom": 50, "band_gap_eV": 1.3, "gap_is_direct": true, "least_direct_gap_eV": 1.3, "density_g_per_cm3": 4.67, "volume_Å3_per_atom": 12.19, "magnetic_order": "antiferromagnetic", "kind_of_order_is_decided_in_this_method": true, "net_moment_μB_per_formula_unit": 0.0, "dimensions_of_bonding": 3, "is_polar": false, "nearest_neighbours_Å": {"Mg–O": 1.96, "Zn–O": 1.98, "Mn–O": 2.05}, "neighbours": {"Mg": "4 O at 1.96 Å [MgO₄ tetrahedron]", "Zn": "4 O at 1.98 Å [ZnO₄ tetrahedron]", "Mn": "4 O at 2.05 Å [MnO₄ tetrahedron]", "O": "1 Mg at 1.96 Å, 2 Zn at 1.98 Å and 1 Mn at 2.05 Å"}, "shortest_distances_of_other_pairs_Å": {"Mg–Zn": 3.25, "Zn–Mn": 3.25, "Mg–Mn": 3.27, "Zn–Zn": 3.27}, "lowest_mixture_of_other_formulas": [{"formula": "ZnO", "space_group": "P6_3mc", "share_of_atoms": 0.5, "formation_energy_eV_per_atom": -1.71, "structure_is_from": "the Materials Project"}, {"formula": "MnO", "space_group": "Fm-3m", "share_of_atoms": 0.25, "formation_energy_eV_per_atom": -1.97, "structure_is_from": "the Materials Project"}, {"formula": "MgO", "space_group": "Fm-3m", "share_of_atoms": 0.25, "formation_energy_eV_per_atom": -3.047, "structure_is_from": "the Materials Project"}], "energy_above_that_mixture_meV_per_atom": 50}, "notes_on_the_results": {"notes": ["Through its 4 O, Mg shares corners with 8 Zn and 4 Mn. Through its 4 O, Zn shares corners with 4 Mg, 4 Zn (Zn–O–Zn 111°) and 4 Mn. Through its 4 O, Mn shares corners with 4 Mg and 8 Zn.", "Occupations of the d shells' natural orbitals, out of 1 for each spin, with U = 1.7 eV on Mn: Mn, majority 1.00 × 2, 0.99 × 3 and minority 0.08 × 3, 0.04 × 2."]}, "run_times": {"relaxation_and_ground_state": ["The learned potential PET-OMat, first guess at the structure, which DFT may not use (8 atoms): 15 s on 4 vCPUs (AMD EPYC).", "r²SCAN+U single point, 8 runs (spin-polarised): from 9 s (8 atoms, 5×5×5 k-mesh) to 22 s (16 atoms, 128 k-points, light settings) on 4 vCPUs (AMD EPYC), summing to 1.9 min.", "r²SCAN+U single point, 2 runs (16 atoms, spin-polarised): 9 s (128 k-points, light settings) and 14 s (216 k-points) on 16 vCPUs (AMD EPYC).", "r²SCAN+U relaxation (8 atoms, 200 k-points, spin-polarised, 5 steps): 22 s on 4 vCPUs (AMD EPYC).", "r²SCAN+U single point with band energies, 3 runs (16 atoms, 216 k-points, spin-polarised): from 19 s (bands at 15 k-points) to 20 s (bands at 77 k-points) on 16 vCPUs (AMD EPYC), summing to 58 s.", "Together these used 32 vCPU-minutes."]}}